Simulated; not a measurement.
{"formula": "SmPdAs", "space_group": "P6_3mc", "property": "Seebeck coefficient against doping and temperature", "of": {"carriers": "holes"}, "method": {"name": "Boltzmann equation at a constant relaxation time, on r²SCAN's bands with spin–orbit coupling", "program": "VASP 6.6.1 and BoltzTraP2 26.3.1", "known_error": "In our tests on six undoped semimetals at 300 K, it had the wrong sign in four, and missed the measured coefficients by 9 to 177 μV/K. In later tests with our DFT code on ScAs and WSi₂, whose bands overlap by over 1 eV, it had the right signs, and missed their small coefficients by up to 7 μV/K. Our only test on a doped crystal whose bands overlap by over 0.1 eV in r²SCAN was Cu₃SbSe₄, which is really a semiconductor, and there it missed measured coefficients by up to 340 μV/K."}, "notes": ["The bands are VASP's, with its own PAW files, since our DFT code can't give spin–orbit coupling with the PAW files that we made to hold 4f in the core. So their gap without the coupling can differ from the ground state's.", "Each mass is that of one parabolic band with as many holes and the same conductivity or Seebeck coefficient. Those are of the holes alone, and count the undoped crystal's own among them.", "The values without an axis are for grains of all orientations side by side.", "While one sign of carrier conducts, the coefficient depends on how the relaxation time changes with energy, and not on its length. The second set of values has scattering in proportion to the density of states, which in doped crystals missed measurements by more, nearly always falling short, and sometimes had the wrong sign. Among undoped semimetals it had the measured sign in CoSi, NbP, NbAs, TaAs and ScAs, but on r²SCAN's bands not in Fe₂VAl.", "Doping only moves the Fermi level in the static crystal's bands, which is crude at 10²¹ per cm³. Phonon drag and polarons are left out, and whether the crystal can be so doped or so heated isn't calculated.", "The remaining notes are on the crystal's structure and ground state.", "Sm is calculated as trivalent, with its 4f electrons held in the core, so their moment and levels are left out. Its PAW file is pslibrary's, regenerated with an added f projector that was set by agreement with VASP."], "caution": "Some of these results are doubtful; see the notes after them.", "structure": {"cell": {"a": 4.331, "c": 7.679}, "sites": [["Sm", "2a", 0, 0, 0], ["Pd", "2b", "1/3", "2/3", 0.2371], ["As", "2b", "1/3", "2/3", 0.7628]], "relaxed_in": "r²SCAN", "starting_structure": "a calculated one from the Materials Project"}, "values": {"net_doping_per_cm3": [1e+18, 1e+19, 1e+20, 1e+21], "seebeck_coefficient_microvolt_per_K": {"300 K": [-13, -13, -9, 17], "600 K": [-12, -12, -6, 30], "900 K": [-7, -7, -2, 34]}, "seebeck_coefficient_with_scattering_by_density_of_states_microvolt_per_K": {"300 K": [94, 94, 96, 10], "600 K": [107, 106, 102, 26], "900 K": [91, 91, 87, 34]}, "seebeck_coefficient_by_axis_microvolt_per_K": {"a": {"300 K": [-7, -7, -4, 19], "600 K": [2, 3, 7, 33], "900 K": [12, 13, 16, 40]}, "c": {"300 K": [-46, -46, -39, 9], "600 K": [-84, -84, -76, 8], "900 K": [-106, -105, -99, -14]}}, "conductivity_over_relaxation_time_1e18_per_ohm_m_s": {"300 K": [49, 49, 48, 76], "600 K": [56, 56, 56, 77], "900 K": [66, 66, 67, 81]}, "conductivity_over_relaxation_time_by_axis_1e18_per_ohm_m_s": {"a": {"300 K": [62, 62, 61, 100], "600 K": [70, 70, 71, 100], "900 K": [83, 83, 84, 110]}, "c": {"300 K": [23, 23, 22, 26], "600 K": [28, 28, 27, 25], "900 K": [34, 33, 32, 27]}}, "undoped_seebeck_coefficient_microvolt_per_K": {"300 K": -13, "600 K": -12, "900 K": -7}, "undoped_seebeck_coefficient_with_scattering_by_density_of_states_microvolt_per_K": {"300 K": 94, "600 K": 107, "900 K": 91}, "undoped_seebeck_coefficient_by_axis_microvolt_per_K": {"a": {"300 K": -7, "600 K": 2, "900 K": 12}, "c": {"300 K": -46, "600 K": -85, "900 K": -106}}, "undoped_conductivity_over_relaxation_time_1e18_per_ohm_m_s": {"300 K": 49, "600 K": 56, "900 K": 66}, "undoped_conductivity_over_relaxation_time_by_axis_1e18_per_ohm_m_s": {"a": {"300 K": 62, "600 K": 70, "900 K": 83}, "c": {"300 K": 23, "600 K": 28, "900 K": 34}}, "undoped_carriers_of_each_sign_per_cm3": {"300 K": 4.3e+20, "600 K": 5.3e+20, "900 K": 6.6e+20}, "fermi_level_below_the_valence_band_top_eV": {"300 K": [0.81, 0.81, 0.82, 1.02], "600 K": [0.85, 0.85, 0.86, 1.03], "900 K": [0.89, 0.89, 0.9, 1.05]}, "conductivity_mass_in_electron_masses": {"300 K": [0.33, 0.33, 0.33, 0.37], "600 K": [0.34, 0.34, 0.35, 0.38], "900 K": [0.36, 0.36, 0.36, 0.39]}, "seebeck_mass_in_electron_masses": {"300 K": [0.56, 0.56, 0.57, 0.58], "600 K": [0.58, 0.59, 0.59, 0.57], "900 K": [0.57, 0.57, 0.58, 0.56]}, "highest_power_factor_over_relaxation_time_1e10_W_per_m_K2_s": {"300 K": 3.1, "600 K": 7.1, "900 K": 9.3}, "doping_at_that_power_factor_per_cm3": {"300 K": 8e+20, "600 K": 1e+21, "900 K": 1e+21}, "seebeck_coefficient_at_that_power_factor_microvolt_per_K": {"300 K": 22, "600 K": 30, "900 K": 34}, "overlap_of_these_bands_eV": 0.86}, "ground_state": {"method": "r²SCAN", "program": "our DFT code", "energy_above_hull_meV_per_atom": 0, "magnetic_order_without_4f_moments": "none"}, "notes_on_the_results": {"notes": ["The undoped crystal's own electrons and holes change the coefficient by 10 μV/K or more up to 10²⁰ per cm³ at 300 K, up to 10²⁰ at 600 K and up to 10²¹ at 900 K, and the second set's often at heavier doping and lower temperature too. Those values, of which some even have their sign reversed, hang on the overlap, and on giving electrons and holes the same relaxation time. r²SCAN can close a real gap. In our DFT code and without spin–orbit coupling, HSE06 gives these bands no gap.", "The bands have an overlap of 0.86 eV, against an overlap of 0.88 eV without spin–orbit coupling. A narrow gap or an overlap can change much with the method, and these results with it. The 4f electrons of Sm are held in the core. That leaves out their moments, which would scatter the carriers, and their levels, which may lie in the gap and trap them.", "Within 0.3 eV of their top, the valence bands have maxima at Γ (one valley).", "BoltzTraP2 interpolated the bands from 710 k-points that symmetry leaves distinct, and misses further points in and around the overlap by about 3 meV.", "If the real crystal has a gap, even HSE06 may leave it too narrow or closed, since the structure was relaxed without one, which can move the bonds that set it.", "The undoped values hang on the overlap, and the coefficient above all on the assumption that electrons and holes have the same relaxation time. At 300, 600 and 900 K the two sets disagree even in its sign, so the bands alone don't settle it.", "The highest power factor is sought among the dopings of 10¹⁷ to 10²¹ per cm³ that give the coefficient the carriers' own sign, and leave the Fermi level within 0.5 eV of the overlap. At 600 and 900 K it is still rising at one of those limits. At 300, 600 and 900 K its coefficient is under 100 μV/K in size, so the carriers' own conduction of heat would leave a poor thermoelectric."]}, "run_times": {"this_property": ["VASP, r²SCAN single point, 2 runs (6 atoms): 43 s (75 k-points, light settings) and 2.8 min (486 k-points) on 4 vCPUs (AMD EPYC).", "VASP, r²SCAN single point with band energies (6 atoms, 405 k-points, bands at 90 k-points): 4.8 min on 4 vCPUs (AMD EPYC).", "VASP, r²SCAN+SOC single point with band energies, 4 runs (6 atoms, 600 k-points): from 13 min (bands at 36 k-points) to 51 min (bands at 243 k-points) on 16 vCPUs, summing to 2.5 h.", "BoltzTraP2, band interpolation and Boltzmann transport (6 atoms, 22 bands, 710 irreducible k-points): 41 s on 4 vCPUs (Intel Xeon).", "BoltzTraP2, band interpolation and search for valleys (6 atoms, 22 bands, 710 irreducible k-points): 30 s on 4 vCPUs (Intel Xeon).", "Together these used 40 vCPU-hours."]}}